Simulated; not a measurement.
{"formula": "Zn2GaPN4", "space_group": "I-4", "property": "Seebeck coefficient against doping and temperature", "of": {"carriers": "holes"}, "method": {"name": "Boltzmann equation at a constant relaxation time, on HSE06's bands with spin–orbit coupling, as our own script fitted them to its levels and r²SCAN's", "program": "The DFT code and BoltzTraP2 26.3.1"}, "notes": ["BoltzTraP2 interpolated the bands from 383 k-points that symmetry leaves distinct, and misses further points near the edges by about 1 meV.", "Each mass is that of one parabolic band with as many holes and the same conductivity or Seebeck coefficient.", "The values without an axis are for grains of all orientations side by side.", "While one sign of carrier conducts, the coefficient depends on how the relaxation time changes with energy, and not on its length. The second set of values has scattering in proportion to the density of states, which in doped crystals missed measurements by more, nearly always falling short, and sometimes had the wrong sign.", "Doping only moves the Fermi level in the static crystal's bands, which is crude at 10²¹ per cm³. Phonon drag and polarons are left out, and whether the crystal can be so doped or so heated isn't calculated.", "The remaining notes are on the crystal's structure and ground state.", "The gap in r²SCAN is typically 20 to 30% too narrow, by our tests."], "caution": "Some of these results are doubtful; see the notes after them.", "structure": {"cell": {"a": 4.471, "c": 8.479}, "sites": [["Zn", "2a", 0, 0, 0], ["Zn", "2c", 0, 0.5, 0.25], ["Ga", "2b", 0, 0, 0.5], ["P", "2d", 0, 0.5, 0.75], ["N", "8g", 0.2047, 0.7216, 0.6363]], "relaxed_in": "r²SCAN", "starting_structure": "a calculated one from the Alexandria database"}, "values": {"net_doping_per_cm3": [1e+18, 1e+19, 1e+20, 1e+21], "seebeck_coefficient_microvolt_per_K": {"300 K": [623, 426, 235, 92], "600 K": [736, 538, 343, 171], "900 K": [801, 603, 406, 220]}, "seebeck_coefficient_with_scattering_by_density_of_states_microvolt_per_K": {"300 K": [552, 355, 173, 32], "600 K": [652, 454, 259, 86], "900 K": [717, 518, 322, 139]}, "seebeck_coefficient_by_axis_microvolt_per_K": {"a": {"300 K": [625, 428, 237, 96], "600 K": [743, 545, 350, 178], "900 K": [809, 610, 413, 226]}, "c": {"300 K": [617, 420, 229, 81], "600 K": [717, 518, 323, 146], "900 K": [777, 579, 382, 195]}}, "conductivity_over_relaxation_time_1e18_per_ohm_m_s": {"300 K": [0.026, 0.26, 2.6, 23], "600 K": [0.022, 0.22, 2.2, 20], "900 K": [0.018, 0.18, 1.8, 17]}, "conductivity_over_relaxation_time_by_axis_1e18_per_ohm_m_s": {"a": {"300 K": [0.028, 0.28, 2.8, 25], "600 K": [0.025, 0.25, 2.4, 22], "900 K": [0.021, 0.21, 2.1, 20]}, "c": {"300 K": [0.022, 0.22, 2.2, 17], "600 K": [0.017, 0.17, 1.7, 14], "900 K": [0.013, 0.13, 1.2, 11]}}, "fermi_level_below_the_valence_band_top_eV": {"300 K": [-0.12, -0.06, 0.01, 0.12], "600 K": [-0.3, -0.18, -0.06, 0.08], "900 K": [-0.52, -0.34, -0.16, 0.03]}, "conductivity_mass_in_electron_masses": {"300 K": [1.1, 1.1, 1.1, 1.2], "600 K": [1.3, 1.3, 1.3, 1.4], "900 K": [1.5, 1.5, 1.6, 1.7]}, "seebeck_mass_in_electron_masses": {"300 K": [2.7, 2.7, 2.8, 3.3], "600 K": [3.3, 3.3, 3.3, 3.7], "900 K": [3.6, 3.6, 3.6, 3.8]}, "highest_power_factor_over_relaxation_time_1e10_W_per_m_K2_s": {"300 K": 19, "600 K": 57, "900 K": 81}, "doping_at_that_power_factor_per_cm3": {"300 K": 1e+21, "600 K": 1e+21, "900 K": 1e+21}, "seebeck_coefficient_at_that_power_factor_microvolt_per_K": {"300 K": 92, "600 K": 171, "900 K": 220}, "with_a_coefficient_of_at_least_100_microvolt_per_K": {"highest_power_factor_over_relaxation_time_1e10_W_per_m_K2_s": {"300 K": 19}, "doping_at_that_power_factor_per_cm3": {"300 K": 8e+20}, "seebeck_coefficient_at_that_power_factor_microvolt_per_K": {"300 K": 102}}, "gap_of_these_bands_eV": 3.88}, "ground_state": {"method": "r²SCAN", "program": "dft", "energy_above_hull_meV_per_atom": 12, "magnetic_order": "none"}, "notes_on_the_results": {"notes": ["The bands are r²SCAN's, corrected by a fit to HSE06's own levels at 60 k-points. Near the edges the fit misses a point that is left out of it by about 2 meV, on average.", "The bands have a gap of 3.88 eV, against a gap of 2.86 eV in r²SCAN with spin–orbit coupling.", "Within 0.3 eV of their top, the valence bands have maxima at a point near k = (0.01, 0.57, 0) (4 valleys), at the zone-boundary point k = (0.5, 0.5, 0) (2 valleys, 0.15 eV lower) and at the zone-boundary point k = (0.5, 0.5, 0) (2 valleys, 0.21 eV lower). Here k is in the reciprocal axes of the conventional cell. Valleys with a barrier of under 15 meV between them count as one.", "The highest power factor is sought among the dopings of 10¹⁷ to 10²¹ per cm³ that give the coefficient the carriers' own sign, and leave the Fermi level within 0.5 eV of the gap. At 300, 600 and 900 K it is still rising at one of those limits. At 300 K its coefficient is under 100 μV/K in size, so the carriers' own conduction of heat would leave a poor thermoelectric.", "The remaining notes are on the crystal's structure and ground state.", "The crystal lies 12 meV per atom above another structure of this formula, one from our own calculations in space group Pc."], "on_the_method": {"known_error": "In our only tests with gaps over 1 eV in r²SCAN, on three oxides and TiCoSb, whose gaps reach 2.2 eV, it fell short of all 14 measured coefficients, typically by a third."}}, "run_times": {"this_property": ["r²SCAN+SOC single point with band energies, 4 runs (8 atoms, 5×5×5 k-mesh): from 11 s (bands at 72 k-points) to 20 s (bands at 132 k-points) on 16 vCPUs (AMD EPYC), summing to 59 s.", "r²SCAN+SOC single point with band energies, 3 runs (8 atoms, 5×5×5 k-mesh): from 16 s (bands at 14 k-points) to 26 s (bands at 7 k-points) on 4 vCPUs, summing to 61 s.", "Gaussian-process model of a hybrid's correction to the bands, 3 runs: 1 to 2 s each on 4 vCPUs (Intel Xeon), summing to 5 s.", "HSE06+SOC single point with band energies, 2 runs (8 atoms, 75 k-points, light settings): 53 s (bands at 26 k-points) and 72 s (bands at 20 k-points) on 16 vCPUs (AMD EPYC).", "BoltzTraP2, band interpolation and Boltzmann transport (8 atoms, 12 bands, 383 irreducible k-points): 9 s on 4 vCPUs (Intel Xeon).", "BoltzTraP2, band interpolation and search for valleys (8 atoms, 12 bands, 383 irreducible k-points): 4 s on 4 vCPUs (Intel Xeon).", "Together these used 54 vCPU-minutes."]}}